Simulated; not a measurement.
{"formula": "C12H8Cl2CoN4S2", "space_group": "P-1", "property": "orbital make-up of the electronic states", "method": {"name": "r²SCAN+rVV10, with Löwdin's projections of the states", "program": "our DFT code", "known_error": "In our tests on 61 crystals, our DFT code and VASP agreed within 0.05 eV on a centre and 1 point on a share nine times in ten, but another choice of orbitals often changes a share by 10 to 60% of itself, and typically moves a centre by 0.1 eV, or by 0.3 for an early metal's d and 0.7 for a metal's p."}, "notes": ["Our DFT code projects the states on free atoms' orbitals, made orthogonal by Löwdin's method, and our own script averages over energy, so counts and shares are approximate.", "A shell's centre is the mean energy of the middle 80% of its filled states, over all its element's atoms, and its marks are the means around their 10% and 90% points. Its count includes its share of the bonds, so a formally empty shell has one too.", "What a shell has below the lowest energy that is counted, as in the 2s bands of N, O and F, is left out, so its count can be short.", "Energies are from the valence-band top, and states are counted down to −12 eV. A shell may have gaps between its marks, so its centre is a mean and needn't be a level. Weight in a distant band can pull a mark far out, and the centre too.", "The shares of the highest filled and the lowest empty state are means over any states that are degenerate with them. Those within 0.3 eV can differ, since a flatter band nearby can outweigh that state.", "The rest of the states lies in shells that aren't named, such as most elements' outer s, or in no orbital, as between the atoms. Most metals' empty p shells aren't projected on, so their neighbours' counts and shares take in part of that weight.", "The remaining notes are on the crystal's structure and ground state.", "Without a U, the gap in r²SCAN+rVV10 of a compound with moments on an open d shell can be several times too narrow.", "r²SCAN+rVV10 can choose the wrong magnetic order, or give one to a crystal that really has none."], "caution": "The crystal's structure or ground state is in some doubt; see the notes after the results.", "values": {"filled_shells": {"Co 3d": {"electrons_per_atom": 7.4, "centre_eV": -1.95, "lower_mark_eV": -5.3, "upper_mark_eV": -0.5}, "C 2p": {"electrons_per_atom": 2.4, "centre_eV": -6.01, "lower_mark_eV": -9.2, "upper_mark_eV": -2.9}, "N 2p": {"electrons_per_atom": 3.5, "centre_eV": -5.27, "lower_mark_eV": -8.4, "upper_mark_eV": -1.9}, "H 1s": {"electrons_per_atom": 0.6, "centre_eV": -7.12, "lower_mark_eV": -9.4, "upper_mark_eV": -4.8}, "S 3p": {"electrons_per_atom": 4.3, "centre_eV": -3.06, "lower_mark_eV": -6.9, "upper_mark_eV": -0.9}, "Cl 3p": {"electrons_per_atom": 5.0, "centre_eV": -4.74, "lower_mark_eV": -7.8, "upper_mark_eV": -3.0}}, "shares_within_0.3_eV_of_the_valence_band_top_percent": {"Co 3d": 50, "S 3p": 31, "N 2p": 13, "C 2p": 3, "the rest": 3}, "shares_within_0.3_eV_of_the_conduction_band_bottom_percent": {"Co 3d": 76, "C 2p": 13, "S 3p": 6, "N 2p": 2, "Cl 3p": 1, "the rest": 2}, "shares_of_the_highest_filled_state_percent": {"Co 3d": 55, "S 3p": 28, "N 2p": 12, "C 2p": 2, "the rest": 3}, "shares_of_the_lowest_empty_state_percent": {"Co 3d": 76, "C 2p": 14, "S 3p": 6, "N 2p": 2, "the rest": 2}, "other_spins_edge_below_the_valence_band_top_eV": 0.33, "other_spins_edge_above_the_conduction_band_bottom_eV": 0.83, "top_and_bottom_have_opposite_spins": false}, "structure": {"cell": {"a": 7.983, "b": 9.184, "c": 10.438, "alpha": 72.77, "beta": 83.65, "gamma": 81.29}, "sites": [["Co", "1a", 0, 0, 0], ["Co", "1e", 0.5, 0.5, 0], ["C", "2i", 0.0121, 0.8648, 0.7622], ["C", "2i", 0.0355, 0.1608, 0.3521], ["C", "2i", 0.1121, 0.6454, 0.0971], ["C", "2i", 0.1932, 0.0921, 0.3969], ["C", "2i", 0.2364, 0.979, 0.217], ["C", "2i", 0.2412, 0.4274, 0.6978], ["C", "2i", 0.2853, 0.5419, 0.5838], ["C", "2i", 0.2979, 1.0019, 0.3275], ["C", "2i", 0.3075, 0.4188, 0.8175], ["C", "2i", 0.3932, 0.6429, 0.5931], ["C", "2i", 0.396, 0.8436, 0.9294], ["C", "2i", 0.4532, 0.6261, 0.7164], ["N", "2i", 0.0542, 0.7746, 0.0808], ["N", "2i", 0.0845, 0.0444, 0.1719], ["N", "2i", 0.4118, 0.516, 0.8279], ["N", "2i", 0.4554, 0.7144, 0.9624], ["H", "2i", 0.0469, 0.7667, 0.5963], ["H", "2i", 0.1329, 0.8111, 0.8028], ["H", "2i", 0.1561, 0.3471, 0.6958], ["H", "2i", 0.2751, 0.3319, 0.9088], ["H", "2i", 0.3124, 0.9064, 0.1619], ["H", "2i", 0.4244, 0.952, 0.3566], ["H", "2i", 0.4319, 0.7322, 0.5061], ["H", "2i", 0.4616, 0.2981, 0.273], ["S", "2i", 0.1914, 0.4672, 0.1208], ["S", "2i", 0.309, 0.0219, 0.8857], ["Cl", "2i", 0.2074, 0.5612, 0.4313], ["Cl", "2i", 0.2581, 0.1163, 0.541]], "relaxed_in": "r²SCAN+rVV10", "starting_structure": "a measured one from the Crystallography Open Database"}, "ground_state": {"method": "r²SCAN+rVV10", "program": "our DFT code", "energy_above_hull_meV_per_atom": 341, "magnetic_order": "ferrimagnetic", "kind_of_order_is_decided_in_this_method": false}, "notes_on_the_results": {"notes": ["The remaining notes are on the crystal's structure and ground state.", "Its volume ends 6% smaller than in the measured structure from which it began. The calculation leaves out thermal and zero-point expansion.", "An atom of Co has a shortest bond of 1.88 Å, against 2.05 in the starting structure. So it may have ended in a lower spin state than the real crystal's, and then the structure, moments and gap aren't the real one's.", "The magnetic order is undecided, since the lowest states are too close to rank with confidence."]}, "run_times": {"this_property": ["Our DFT code, r²SCAN+rVV10 single point with density of states, with its SCF unconverged (58 atoms, 48 k-points, 294-point k-mesh for the density of states, spin-polarised): 8.3 min on 16 vCPUs (AMD EPYC).", "Our DFT code, r²SCAN+rVV10 single point with density of states (58 atoms, 48 k-points, 294-point k-mesh for the density of states, spin-polarised): 8.6 min on 32 vCPUs (AMD EPYC).", "Together these used 6.8 vCPU-hours."]}}